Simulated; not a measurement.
{"material": "amorphous SiO₂/largely crystalline HfO₂ with an oxide layer of 50% Dy and 50% Ge", "family": "dipole layers between amorphous silica and largely crystalline hafnia", "design": {"dopant": "Ge", "codopant": "Dy", "share": 50}, "added_cations_1e14_per_cm2": {"Dy": 3.63, "Ge": 3.63}, "method": "Learned potentials made this structure. NEP89 quenched the two films, and PET-MAD relaxed them, and then, with every mass set to 25 u, melted the middle of the stack at 5000 K, held it at 3200 K for 4.5 ps, cooled it to 1400 K in 9 ps and then to 100 K, and relaxed it. r²SCAN in our DFT code at 500 eV (PAW, Γ point, dipole correction) then relaxed it for up to 12 steps, towards 0.12 eV/Å. Atoms tagged 0 stayed where the potentials put them, and those tagged 2 moved as one body. The undoped stacks' and crystalline oxides' values were calculated beforehand in our DFT code, with the same PAW files. A threshold shift is the vacuum step of a blank, which is the same stack with a layer of HfO₂, less this stack's. The learned potential is poor for open 4f shells, so it melted Y in place of Dy, and only the DFT relaxation tells the two apart. There Dy is trivalent, with its 4f electrons held in the core, so their levels are left out of the gap.", "check_against_measurements": "This method missed its check: for six elements, differences between mean shifts were 0.32 V off, where 0.25 was allowed and predicting no change gives 0.44. That supports a large change's direction, and not its size. The other quantities are unchecked. Measured with Dy alone, in other stacks: about −0.25 V from a 1 nm cap, of which an unknown share reached the interface (Van Elshocht et al., Journal of Vacuum Science and Technology B 27, 209, 2009). No measured shift was compared for Ge.", "limits": "There is no silicon channel, gate metal or fixed charge, and the layer was put at the interface by hand. The potentials have no explicit long-range electrostatics. PET-MAD's energies favour large dipoles more than r²SCAN's do, so it probably exaggerates differences between layers. The slab's free faces can set its gap. The melt's height is fixed by an assumed volume for each oxide, which the added thickness mostly repeats.", "note": "This is one small glass. Its step scatters from glass to glass by 0.6 to 1.2 V, depending on the layer, so only the mean of many is a prediction. A state's shares are as our DFT code divides it among the atoms, and another division would give other shares.", "caution": "Some of these results are doubtful; see the notes after them.", "zero_of_the_shifts": "The blank only adds HfO₂ to HfO₂, which should shift nothing, yet its vacuum step lies 0.26 ± 0.05 V from that of the stack with no layer, for an unknown cause. So the zero of these shifts is unsure by about that much, and those from the blank were mostly more negative than the measured ones. This layer's mean shift is negative from the blank and positive from the stack with no layer, so the calculation doesn't show which way it moves a threshold.", "threshold_shift_of_all_cells_V": {"mean": -0.188, "standard_error": 0.068, "cells": 127, "mean_from_the_stack_with_no_layer": 0.074}, "r2SCAN": {"vacuum_step_hafnia_less_silica_eV": -1.92, "slab_gap_eV": 4.032, "highest_filled_state_shares": {"O": 0.95, "Si": 0.03, "Hf": 0.0, "Ge": 0.0, "Dy": 0.02}, "lowest_empty_state_shares": {"O": 0.46, "Si": 0.01, "Hf": 0.44, "Ge": 0.08, "Dy": 0.01}, "threshold_shift_V": 0.376, "largest_force_left_eV_per_angstrom": 0.064, "dopants": {"Dy": {"effective_coordination_number": 5.22, "oxygen_bond_angstrom": 2.228, "share_of_its_oxygens_on_Si": 0.38, "share_of_its_oxygens_on_Hf": 0.52}, "Ge": {"effective_coordination_number": 3.92, "oxygen_bond_angstrom": 1.774, "share_of_its_oxygens_on_Si": 0.25, "share_of_its_oxygens_on_Hf": 0.56}}, "Si_O_Si_bridges": 43, "oxygens_on_one_Si": 10, "O_O_bonds": 0}, "structure_from_the_learned_potentials": {"cell_angstrom": [10.5, 10.5, 29.0], "elements": "O Si Si Si O O O Si O O O O O O O Si O O Si Si O O Si O O Si O O Si O Si O Si O Si O O O Si O O O O O Si Si O O O Si O O O O Si O O Si O O O O O Si O Si O Si Si Si O O O O O Hf O Hf O O Hf Hf Hf Hf Hf O O O Hf O O O O Hf O Hf O O O O O O O O O O O O O Hf O Hf Hf O Hf Hf O O O O Hf Hf O O O Hf O O Hf O Hf Hf Hf O O O Hf O O O O Hf O O O Ge Ge Ge O O O O O O Dy Dy Dy O O O O O O Dy Ge O", "tags": "1110101001101010110001001000111010000111111011110110101010000101001110101111211111112121212222212212122212221221222111112111222111222211221221211111111111111111111111", "positions_angstrom": [[0.384, 9.727, 12.069], [7.755, 9.013, 10.142], [1.459, 9.772, 10.858], [6.634, 8.382, 7.394], [6.411, 1.969, 14.024], [3.826, 2.789, 8.709], [8.542, 10.401, 10.242], [9.465, 2.589, 8.162], [0.504, 2.255, 7.698], [6.165, 8.68, 15.224], [8.898, 7.871, 10.337], [0.215, 10.23, 7.656], [5.088, 0.3, 12.491], [9.564, 5.928, 5.975], [7.117, 1.668, 11.49], [0.152, 10.073, 6.02], [1.675, 6.459, 12.527], [7.62, 4.83, 11.367], [8.408, 1.641, 5.725], [4.251, 2.934, 7.17], [5.741, 6.997, 7.396], [3.307, 9.891, 14.16], [5.97, 5.375, 7.317], [7.142, 5.053, 6.253], [6.759, 8.656, 11.36], [5.689, 0.572, 5.987], [8.088, 7.968, 6.851], [10.138, 7.206, 8.285], [8.611, 1.373, 10.927], [7.966, 6.307, 16.211], [6.265, 4.926, 10.388], [8.391, 1.663, 7.36], [3.646, 3.408, 10.262], [6.766, 9.087, 8.836], [2.854, 0.858, 6.033], [1.548, 0.157, 5.361], [4.211, 0.313, 5.317], [1.254, 0.579, 9.875], [10.373, 7.413, 9.822], [5.618, 6.384, 10.768], [5.155, 3.836, 10.763], [7.546, 10.208, 13.278], [2.672, 4.78, 10.458], [4.683, 4.481, 6.87], [8.038, 5.336, 12.887], [4.0, 9.636, 12.714], [4.825, 6.139, 16.42], [9.183, 2.353, 9.753], [3.076, 2.492, 6.108], [7.223, 2.977, 14.967], [0.262, 5.97, 10.375], [6.43, 4.784, 8.753], [0.682, 4.127, 12.175], [9.149, 4.119, 7.766], [5.908, 7.429, 11.953], [2.651, 0.53, 7.643], [2.938, 9.709, 11.488], [9.586, 7.378, 6.752], [9.504, 0.503, 5.327], [8.792, 3.213, 5.326], [6.974, 1.133, 5.136], [3.099, 2.357, 11.309], [6.045, 9.573, 6.482], [6.563, 0.871, 12.826], [5.433, 1.809, 7.024], [8.686, 4.574, 6.272], [9.545, 1.4, 12.257], [10.439, 0.36, 13.146], [1.363, 5.3, 11.338], [1.196, 0.878, 8.277], [7.89, 4.137, 13.971], [10.424, 8.464, 5.854], [8.374, 2.699, 20.122], [6.009, 3.927, 15.686], [1.426, 2.712, 20.136], [8.474, 6.59, 18.342], [10.136, 1.275, 22.048], [3.102, 3.981, 19.731], [9.976, 0.17, 17.811], [4.928, 7.927, 20.182], [4.873, 1.342, 18.285], [10.125, 4.071, 19.74], [10.076, 9.401, 19.671], [6.696, 9.351, 19.772], [6.636, 5.054, 23.437], [4.805, 5.208, 19.873], [4.887, 9.006, 23.801], [4.811, 2.679, 20.179], [4.888, 7.638, 22.331], [3.329, 2.886, 17.95], [3.132, 3.803, 21.851], [6.636, 6.522, 22.042], [10.139, 3.803, 21.854], [10.136, 5.052, 23.44], [3.134, 1.274, 22.046], [8.405, 1.639, 18.143], [4.883, 3.757, 23.802], [1.389, 9.002, 23.803], [3.162, 0.33, 18.47], [10.135, 6.522, 22.046], [5.073, 10.464, 19.862], [1.388, 3.756, 23.814], [1.385, 0.945, 23.863], [8.386, 0.949, 23.862], [6.914, 6.63, 13.072], [8.382, 6.2, 23.86], [6.643, 3.801, 21.854], [4.887, 0.947, 23.855], [10.055, 2.823, 18.168], [4.886, 2.388, 22.33], [6.643, 9.051, 21.848], [0.068, 9.317, 16.195], [1.385, 7.637, 22.328], [1.385, 6.199, 23.861], [8.387, 7.639, 22.329], [1.389, 6.682, 18.67], [6.562, 2.634, 18.288], [1.356, 7.919, 20.238], [2.951, 5.441, 18.07], [1.39, 5.218, 20.059], [10.136, 10.299, 23.434], [3.116, 9.388, 19.782], [1.244, 10.405, 19.915], [1.671, 4.954, 14.844], [3.138, 6.523, 22.046], [6.638, 10.303, 23.433], [10.138, 9.052, 21.847], [8.358, 0.032, 19.787], [6.591, 3.983, 19.766], [8.423, 7.907, 19.99], [1.385, 2.39, 22.337], [8.388, 2.392, 22.335], [3.135, 10.299, 23.433], [8.391, 3.757, 23.812], [10.433, 8.111, 18.039], [8.35, 5.21, 19.843], [3.135, 5.052, 23.438], [6.64, 1.274, 22.043], [6.475, 8.051, 18.079], [4.888, 6.199, 23.864], [8.389, 9.006, 23.804], [4.71, 6.694, 18.515], [3.135, 9.051, 21.846], [3.088, 7.962, 18.307], [8.121, 2.301, 16.121], [0.714, 6.205, 14.003], [6.804, 9.211, 16.683], [6.454, 5.5, 16.341], [3.134, 2.387, 15.051], [10.198, 5.583, 18.196], [6.609, 5.444, 18.164], [9.856, 10.005, 14.419], [1.154, 1.18, 13.728], [1.098, 8.44, 10.022], [2.101, 2.88, 13.094], [3.367, 4.295, 16.138], [1.332, 1.405, 18.256], [0.454, 7.564, 15.126], [6.752, 0.087, 17.804], [8.532, 8.919, 16.374], [4.651, 8.115, 12.677], [9.411, 6.17, 13.323], [1.692, 0.091, 16.266], [8.133, 8.416, 14.162], [3.186, 0.628, 15.4], [4.633, 0.672, 16.39]]}, "structure_after_r2SCAN": {"cell_angstrom": [10.5, 10.5, 29.0], "elements": "O Si Si Si O O O Si O O O O O O O Si O O Si Si O O Si O O Si O O Si O Si O Si O Si O O O Si O O O O O Si Si O O O Si O O O O Si O O Si O O O O O Si O Si O Si Si Si O O O O O Hf O Hf O O Hf Hf Hf Hf Hf O O O Hf O O O O Hf O Hf O O O O O O O O O O O O O Hf O Hf Hf O Hf Hf O O O O Hf Hf O O O Hf O O Hf O Hf Hf Hf O O O Hf O O O O Hf O O O Ge Ge Ge O O O O O O Dy Dy Dy O O O O O O Dy Ge O", "tags": "1110101001101010110001001000111010000111111011110110101010000101001110101111211111112121212222212212122212221221222111112111222111222211221221211111111111111111111111", "positions_angstrom": [[0.402, 9.699, 11.945], [7.76, 9.04, 10.137], [1.483, 9.775, 10.752], [6.634, 8.382, 7.394], [6.126, 2.134, 13.838], [3.826, 2.789, 8.709], [8.458, 10.466, 10.239], [9.465, 2.589, 8.162], [0.504, 2.255, 7.698], [5.988, 8.79, 14.911], [8.956, 7.966, 10.336], [0.215, 10.23, 7.656], [5.082, 0.3, 12.266], [9.564, 5.928, 5.975], [7.107, 1.838, 11.416], [0.152, 10.073, 6.02], [1.627, 6.464, 12.484], [7.601, 4.874, 11.292], [8.408, 1.641, 5.725], [4.251, 2.934, 7.17], [5.741, 6.997, 7.396], [3.256, 9.91, 13.968], [5.97, 5.375, 7.317], [7.142, 5.053, 6.253], [6.865, 8.615, 11.445], [5.689, 0.572, 5.987], [8.088, 7.968, 6.851], [10.138, 7.206, 8.285], [8.587, 1.439, 10.892], [7.797, 6.432, 15.944], [6.235, 4.939, 10.354], [8.391, 1.663, 7.36], [3.622, 3.41, 10.252], [6.766, 9.087, 8.836], [2.854, 0.858, 6.033], [1.548, 0.157, 5.361], [4.211, 0.313, 5.317], [1.234, 0.628, 9.867], [10.401, 7.46, 9.793], [5.602, 6.425, 10.652], [5.107, 3.887, 10.777], [7.507, 10.474, 13.228], [2.63, 4.766, 10.45], [4.683, 4.481, 6.87], [7.993, 5.365, 12.812], [3.992, 9.659, 12.557], [4.634, 6.272, 16.125], [9.202, 2.398, 9.746], [3.076, 2.492, 6.108], [7.024, 3.061, 14.792], [0.244, 6.012, 10.339], [6.43, 4.784, 8.753], [0.553, 4.156, 12.076], [9.149, 4.119, 7.766], [5.868, 7.408, 11.879], [2.651, 0.53, 7.643], [2.973, 9.714, 11.312], [9.586, 7.378, 6.752], [9.504, 0.503, 5.327], [8.792, 3.213, 5.326], [6.974, 1.133, 5.136], [3.078, 2.356, 11.299], [6.045, 9.573, 6.482], [6.456, 1.026, 12.693], [5.433, 1.809, 7.024], [8.686, 4.574, 6.272], [9.58, 1.42, 12.175], [10.43, 0.316, 13.011], [1.314, 5.316, 11.294], [1.196, 0.878, 8.277], [7.845, 4.151, 13.865], [10.424, 8.464, 5.854], [8.167, 2.797, 19.848], [5.837, 4.063, 15.461], [1.214, 2.802, 19.841], [8.314, 6.685, 18.054], [9.913, 1.374, 21.754], [2.904, 4.069, 19.443], [9.776, 0.23, 17.572], [4.704, 8.019, 19.889], [4.688, 1.418, 18.052], [9.921, 4.147, 19.442], [9.849, 9.495, 19.411], [6.487, 9.432, 19.479], [6.413, 5.153, 23.143], [4.604, 5.307, 19.579], [4.664, 9.105, 23.507], [4.595, 2.777, 19.907], [4.664, 7.737, 22.037], [3.159, 2.974, 17.686], [2.908, 3.902, 21.557], [6.413, 6.62, 21.748], [9.916, 3.902, 21.56], [9.912, 5.151, 23.146], [2.911, 1.373, 21.752], [8.194, 1.711, 17.91], [4.66, 3.855, 23.508], [1.165, 9.101, 23.509], [2.957, 0.469, 18.272], [9.912, 6.621, 21.752], [4.879, 10.555, 19.609], [1.165, 3.854, 23.52], [1.162, 1.044, 23.569], [8.163, 1.048, 23.568], [6.796, 6.579, 13.026], [8.159, 6.299, 23.566], [6.42, 3.9, 21.56], [4.664, 1.046, 23.561], [9.84, 2.89, 17.892], [4.663, 2.487, 22.036], [6.42, 9.15, 21.554], [-0.11, 9.316, 16.012], [1.162, 7.736, 22.034], [1.162, 6.298, 23.567], [8.163, 7.738, 22.035], [1.18, 6.744, 18.374], [6.353, 2.738, 18.035], [1.135, 8.001, 19.94], [2.767, 5.53, 17.792], [1.186, 5.31, 19.768], [9.913, 10.398, 23.14], [2.892, 9.474, 19.496], [1.018, 10.492, 19.633], [1.511, 4.882, 14.703], [2.914, 6.622, 21.752], [6.415, 10.401, 23.139], [9.915, 9.15, 21.553], [8.144, 0.125, 19.557], [6.386, 4.11, 19.477], [8.179, 7.996, 19.714], [1.162, 2.489, 22.043], [8.165, 2.491, 22.041], [2.912, 10.398, 23.139], [8.168, 3.856, 23.518], [10.137, 8.138, 17.814], [8.156, 5.304, 19.552], [2.912, 5.15, 23.144], [6.416, 1.372, 21.749], [6.218, 8.172, 17.764], [4.664, 6.298, 23.57], [8.166, 9.104, 23.51], [4.491, 6.805, 18.219], [2.912, 9.15, 21.552], [2.857, 8.066, 18.013], [7.888, 2.314, 15.913], [0.61, 6.206, 13.922], [6.581, 9.34, 16.39], [6.268, 5.663, 16.067], [3.014, 2.392, 14.924], [10.004, 5.625, 17.894], [6.412, 5.569, 17.882], [9.786, 9.905, 14.196], [1.137, 1.101, 13.657], [1.162, 8.452, 9.903], [1.945, 2.885, 13.002], [3.266, 4.353, 15.911], [1.119, 1.485, 17.969], [0.424, 7.518, 15.105], [6.584, 0.183, 17.56], [8.318, 9.039, 16.101], [4.606, 8.126, 12.535], [9.342, 6.221, 13.231], [1.533, 0.062, 16.086], [7.936, 8.551, 13.889], [3.013, 0.621, 15.207], [4.459, 0.592, 16.211]]}, "notes_on_the_results": {"known_limit": "Where our DFT code holds a lanthanide's 4f shell in the core, it uses pslibrary's PAW files with an added f projector. That projector was set by agreement with VASP, so a repeat in VASP isn't wholly independent. "}, "run_times": ["melt and quench of 2 cells with the learned potential PET-MAD, 64 runs (166 atoms): 1,964 to 5,375 s each on 4 vCPUs (AMD EPYC, Intel Xeon).", "r²SCAN relaxation in our DFT code, 128 runs (166 atoms): 105 to 1,311 s each on 16 vCPUs (AMD EPYC, Intel Xeon).", "HSE06 single point in our DFT code, 4 runs (166 atoms): 472 to 553 s each on 16 vCPUs (AMD EPYC)."]}